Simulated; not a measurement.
{"formula": "YScUO6", "space_group": "P-31c", "property": "relaxed structure and formation energy", "method": {"name": "r²SCAN", "program": "dft", "known_error": "On compounds of Pa to Cm in our tests, with or without rVV10, it missed over 50 measured formation enthalpies by 0.07 to 0.08 eV per atom and 147 volumes by 2.2% on average. Its competing phases and elements may have used any of our builds. Put on one zero, their energies agreed within 0.13 meV per atom in nine of ten, but about one magnetic run in fifty ended in another state."}, "notes": ["A learned potential took the relaxation's first steps, and DFT finished it. No distortion of lower symmetry was looked for, except any that an order of spins or orbitals brings, so the crystal may be unstable against one.", "The values with spin–orbit coupling rest on a further run, with no atom moved. All the others leave it out. With Pa to Cm we haven't tested the coupling's effect on the formation energy against measurement, and it can differ much between functionals and between programs.", "The hull is built from a list of measured and predicted phases of these elements, in the same method. Most of those were relaxed by a learned potential and then loosely by DFT, which in a few left the potential's cell as it was.", "In our tests the cohesive energies of 22 transition metals missed by 0.4 eV per atom on average, and a compound carries its elements' errors in proportion.", "In our tests the cohesive energies of Th to Cm missed by up to 1 eV per atom.", "Our list of phases has no other structure of this formula, so none was compared.", "Uranium has no stable isotope, so this crystal is radioactive.", "Where empty 5f levels set the gap, that in r²SCAN can be far narrower than a hybrid functional's, and we haven't tested it against measurement.", "With spin–orbit coupling a gap in r²SCAN is usually too narrow, so it needn't be nearer the real one than the gap without."], "values": {"formation_energy_eV_per_atom": -3.603, "energy_above_hull_meV_per_atom": 78, "cohesive_energy_eV_per_atom": 7.01, "band_gap_eV": 2.31, "gap_is_direct": true, "least_direct_gap_eV": 2.31, "density_g_per_cm3": 6.23, "volume_Å3_per_atom": 13.86, "magnetic_order": "none", "formation_energy_with_spin_orbit_eV_per_atom": -3.633, "band_gap_with_spin_orbit_eV": 2.11, "least_direct_gap_with_spin_orbit_eV": 2.11, "dimensions_of_bonding": 3, "is_polar": false, "nearest_neighbours_Å": {"U–O": 2.08, "Sc–O": 2.11, "Y–O": 2.32}, "neighbours": {"Y": "6 O at 2.32 Å [YO₆ octahedron]", "Sc": "6 O at 2.11 Å [ScO₆ octahedron, angles 80 to 97°]", "U": "6 O at 2.08 Å [UO₆ octahedron, angles 82 to 96°]", "O": "1 U at 2.08 Å, 1 Sc at 2.11 Å and 1 Y at 2.32 Å"}, "shortest_distances_of_other_pairs_Å": {"Sc–U": 3.19, "Y–Sc": 3.97, "Y–U": 3.97}, "lowest_mixture_of_other_formulas": [{"formula": "Sc2UO6", "space_group": "P4_2/mnm", "share_of_atoms": 0.5, "formation_energy_eV_per_atom": -3.62, "structure_is_from": "Alexandria"}, {"formula": "Y2UO6", "space_group": "Immm", "share_of_atoms": 0.5, "formation_energy_eV_per_atom": -3.741, "structure_is_by_analogy": true}], "energy_above_that_mixture_meV_per_atom": 78}, "structure": {"cell": {"a": 5.529, "c": 9.424}, "sites": [["Y", "2b", 0, 0, 0], ["Sc", "2c", "1/3", "2/3", 0.25], ["U", "2d", "2/3", "1/3", 0.25], ["O", "12i", 0.0038, 0.3506, 0.6363]], "relaxed_in": "r²SCAN", "before_relaxation": {"source": "a calculated one from the Alexandria database", "space_group": "P-31c", "cell": {"a": 5.564, "c": 9.54}, "sites": [["Y", "2b", 0, 0, 0], ["Sc", "2c", "1/3", "2/3", 0.25], ["U", "2d", "2/3", "1/3", 0.25], ["O", "12i", 0.0046, 0.3509, 0.6367]]}}, "notes_on_the_results": {"notes": ["Through its 6 O, Y shares corners with 6 Sc and 6 U. Through its 6 O, Sc shares edges with 3 U, and corners with 6 Y. Through its 6 O, U shares edges with 3 Sc, and corners with 6 Y.", "The formation energy is relative to hcp Y (ferromagnetic in r²SCAN, unlike the real metal; the moments lower that metal by about 40 meV per Y atom), hcp Sc (ferromagnetic in r²SCAN, unlike the real metal; the moments lower that metal by about 40 meV per Sc atom), α-U and O₂ molecules.", "No moments survive from a start with parallel spins.", "The band gap is direct, at Γ."]}, "run_times": {"relaxation_and_ground_state": ["The learned potential PET-OMat, first guess at the structure, which DFT may not use (18 atoms): 9 s on 4 vCPUs (AMD EPYC).", "r²SCAN single point, 3 runs (18 atoms): from 13 s (24 k-points) to 26 s (48 k-points, spin-polarised) on 4 vCPUs (Intel Xeon), summing to 63 s.", "r²SCAN relaxation (18 atoms, 48 k-points, 5 steps): 58 s on 4 vCPUs (Intel Xeon).", "r²SCAN single point with band energies (18 atoms, 48 k-points, bands at 51 k-points): 7 s on 16 vCPUs (Intel Xeon).", "r²SCAN single point with band energies (18 atoms, 48 k-points, bands at 3 k-points): 14 s on 4 vCPUs (Intel Xeon).", "r²SCAN+SOC single point with band energies, 2 runs (18 atoms, 24 k-points): 12 s (bands at 10 k-points) and 18 s (with a search for the band edges over many further k-points) on 16 vCPUs (Intel Xeon).", "Together these used 19 vCPU-minutes."]}}